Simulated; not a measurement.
{"formula": "Nb15MoO40F", "space_group": "C2", "property": "orbital make-up of the electronic states", "method": {"name": "r²SCAN, with Löwdin's projections of the states", "program": "our DFT code", "known_error": "In our tests on 61 crystals, our DFT code and VASP agreed within 0.05 eV on a centre and 1 point on a share nine times in ten, but another choice of orbitals often changes a share by 10 to 60% of itself, and typically moves a centre by 0.1 eV, or by 0.3 for an early metal's d and 0.7 for a metal's p."}, "notes": ["Our DFT code projects the states on free atoms' orbitals, made orthogonal by Löwdin's method, and our own script averages over energy, so counts and shares are approximate.", "A shell's centre is the mean energy of the middle 80% of its filled states, over all its element's atoms, and its marks are the means around their 10% and 90% points. Its count includes its share of the bonds, so a formally empty shell has one too.", "What a shell has below the lowest energy that is counted, as in the 2s bands of N, O and F, is left out, so its count can be short.", "Energies are from the valence-band top, and states are counted down to −12 eV. A shell may have gaps between its marks, so its centre is a mean and needn't be a level. Weight in a distant band can pull a mark far out, and the centre too.", "The shares of the highest filled and the lowest empty state are means over any states that are degenerate with them. Those within 0.3 eV can differ, since a flatter band nearby can outweigh that state.", "The rest of the states lies in shells that aren't named, such as most elements' outer s, or in no orbital, as between the atoms. Most metals' empty p shells aren't projected on, so their neighbours' counts and shares take in part of that weight.", "The remaining notes are on the crystal's structure and ground state.", "The gap in r²SCAN is typically 20 to 30% too narrow, by our tests."], "values": {"filled_shells": {"Nb 4d": {"electrons_per_atom": 2.5, "centre_eV": -3.77, "lower_mark_eV": -5.4, "upper_mark_eV": -1.9}, "Mo 4d": {"electrons_per_atom": 3.4, "centre_eV": -4.14, "lower_mark_eV": -5.2, "upper_mark_eV": -2.3}, "O 2p": {"electrons_per_atom": 4.8, "centre_eV": -2.45, "lower_mark_eV": -4.8, "upper_mark_eV": -0.7}, "F 2p": {"electrons_per_atom": 5.5, "centre_eV": -6.46, "lower_mark_eV": -8.4, "upper_mark_eV": -4.7}}, "shares_within_0.3_eV_of_the_valence_band_top_percent": {"O 2p": 99, "the rest": 1}, "shares_within_0.3_eV_of_the_conduction_band_bottom_percent": {"Nb 4d": 92, "O 2p": 6, "the rest": 1}, "shares_of_the_highest_filled_state_percent": {"O 2p": 99, "the rest": 1}, "shares_of_the_lowest_empty_state_percent": {"Nb 4d": 94, "O 2p": 5, "the rest": 1}}, "structure": {"cell": {"a": 22.294, "b": 3.861, "c": 20.269, "beta": 114.35}, "sites": [["Nb", "2a", 0, 0, 0], ["Nb", "4c", 0.0051, 0.004, 0.2713], ["Nb", "4c", 0.0984, 0.5077, 0.6873], ["Nb", "4c", 0.13, 1.0041, 0.9217], ["Nb", "4c", 0.1355, 0.9523, 0.1935], ["Nb", "4c", 0.1403, 0.9916, 0.4652], ["Nb", "4c", 0.2288, 0.4969, 0.6109], ["Nb", "4c", 0.2349, 0.5021, 0.8834], ["Mo", "2b", 0, 0.2497, 0.5], ["O", "4c", 0.0117, 0.5027, 0.7174], ["O", "4c", 0.0187, 0.501, 0.5783], ["O", "4c", 0.0663, 1.0018, 0.8246], ["O", "4c", 0.0661, 0.9899, 0.0968], ["O", "4c", 0.0697, -0.0025, 0.2388], ["O", "4c", 0.0683, 1.005, 0.9628], ["O", "4c", 0.0708, 1.0021, 0.5128], ["O", "4c", 0.0711, 0.9989, 0.3762], ["O", "4c", 0.0733, 1.0035, 0.6859], ["O", "4c", 0.1376, 0.4866, 0.199], ["O", "4c", 0.1492, 0.5025, 0.9173], ["O", "4c", 0.1513, 0.4982, 0.4935], ["O", "4c", 0.1549, 0.502, 0.6414], ["O", "4c", 0.1578, 0.5026, 0.7801], ["O", "4c", 0.2043, 1.0021, 0.0218], ["O", "4c", 0.2063, -0.0043, 0.1589], ["O", "4c", 0.2079, 0.993, 0.2985], ["O", "4c", 0.2083, 1.001, 0.4354], ["O", "4c", 0.2112, 0.9984, 0.584], ["O", "4c", 0.2108, 1.0022, 0.8857], ["F", "2a", 0, 0.4992, 0]], "relaxed_in": "r²SCAN", "starting_structure": "a calculated one from the Materials Project"}, "ground_state": {"method": "r²SCAN", "program": "our DFT code", "energy_above_hull_meV_per_atom": 16, "magnetic_order": "none"}, "run_times": {"this_property": ["Our DFT code, r²SCAN single point with density of states (57 atoms, 7×7×7 k-mesh, 15×15×15 k-mesh for the density of states): 85 min on 16 vCPUs (AMD EPYC)."]}}